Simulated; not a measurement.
{"formula": "AgCuNi2F8", "space_group": "Cmmm", "property": "phonon spectrum", "method": {"name": "harmonic phonons by finite displacements in r²SCAN+U", "program": "Our DFT code for the forces and phonopy 4.13 for the interpolation, with our own scripts for the force constants and sums", "known_error": "In our tests of r²SCAN, 11 of 136 crystals with a measured structure had an imaginary mode, and in 7 crystals whose lowest mode was at 20i to 73i cm⁻¹, VASP's lay within 9 cm⁻¹ of it."}, "notes": ["The force constants are from frozen waves at 6 distinct wavevectors, on a superlattice that is at least 9 Å across. The softest waves were calculated again with more k-points.", "The electrons are smeared by 0.15 eV, which weakens any anomaly that comes from the Fermi surface.", "The zone's boundary is listed only where a wave doubles the cell.", "The forces are those of its calculated ferrimagnetic order at 0 K.", "r²SCAN can invent an imaginary mode in a magnetic metal: in our test it gave a stable ferromagnet (hcp Co) a large one, in two programs.", "The k-points can move a metal's low modes far: in our tests a denser mesh raised one by half in one metal, and made a large imaginary one real in another.", "The dispersion's lines are in the reciprocal axes of the conventional cell, and run from Γ up to the wave that doubles the primitive cell. A point with * is interpolated, which is least sure for the lowest branches, and can make a real mode imaginary. On a superlattice under 10 Å across, a low mode with * can be off by half or more, as one was in our test of HfVGe. A mode with * that lies below the lowest calculated one may be the interpolation's own error.", "A negative frequency is an imaginary one.", "Wavevectors q are in the reciprocal axes of the conventional cell.", "The remaining notes are on the crystal's structure and ground state.", "r²SCAN+U can choose the wrong magnetic order, or give one to a crystal that really has none."], "caution": "Some of these results are doubtful; see the notes after them.", "structure": {"cell": {"a": 6.643, "b": 6.77, "c": 6.415}, "sites": [["Ag", "2a", 0, 0, 0], ["Cu", "2d", 0, 0, 0.5], ["Ni", "4l", 0, 0.5, 0.2601], ["F", "4i", 0, 0.3207, 0], ["F", "4j", 0, 0.308, 0.5], ["F", "8o", 0.2024, 0, 0.286]], "relaxed_in": "r²SCAN+U (U = 2.4 eV on Ni)", "starting_structure": "a calculated one from the Alexandria database"}, "values": {"has_imaginary_modes": true, "most_imaginary_frequency_cm-1": -60, "most_imaginary_at": "q = (1/2, 1/2, 0)", "highest_frequency_cm-1": 516, "optical_frequencies_at_gamma_cm-1": [51, 87, 98, 117, 133, 149, 169, 171, 171, 173, 188, 208, 218, 232, 237, 244, 258, 269, 290, 308, 327, 347, 350, 355, 359, 370, 384, 385, 393, 414, 462, 485, 498], "frequencies_at_zone_boundary_cm-1": {"q = (1/2, 1/2, 0)": [-60, 75, 83, 100, 107, 126, 128, 140, 141, 156, 160, 163, 174, 182, 196, 197, 206, 223, 252, 253, 266, 276, 279, 284, 319, 324, 333, 361, 366, 386, 401, 429, 459, 460, 479, 508], "q = (0, 0, 1/2)": [50, 56, 56, 63, 88, 126, 131, 145, 154, 160, 193, 197, 199, 201, 202, 212, 225, 228, 257, 257, 262, 279, 290, 318, 327, 342, 365, 367, 377, 378, 379, 391, 415, 462, 480, 503], "q = (1, 0, 1/2)": [53, 58, 85, 121, 126, 129, 133, 140, 147, 149, 157, 160, 173, 187, 195, 212, 235, 246, 257, 270, 270, 294, 317, 319, 327, 338, 361, 365, 369, 378, 379, 395, 410, 462, 464, 497], "q = (1, 0, 0)": [57, 71, 71, 79, 82, 92, 110, 121, 141, 151, 155, 180, 190, 198, 199, 207, 212, 222, 246, 260, 274, 303, 322, 336, 342, 349, 349, 361, 375, 385, 391, 396, 403, 463, 468, 490], "q = (1/2, 1/2, 1/2)": [76, 101, 103, 105, 107, 113, 128, 133, 156, 180, 185, 187, 191, 194, 197, 204, 214, 238, 240, 253, 258, 259, 270, 274, 307, 324, 325, 338, 370, 380, 406, 428, 465, 476, 484, 487]}, "dispersion_cm-1": {"(ζ, 0, 0)": {"ζ = 0": [0, 0, 0, 51, 87, 98, 117, 133, 149, 169, 171, 171, 173, 188, 208, 218, 232, 237, 244, 258, 269, 290, 308, 327, 347, 350, 355, 359, 370, 384, 385, 393, 414, 462, 485, 498], "ζ = 1/2*": [-62, -33, 79, 88, 95, 119, 134, 144, 149, 153, 156, 161, 174, 190, 196, 201, 225, 245, 263, 269, 274, 277, 282, 327, 331, 339, 352, 358, 380, 385, 389, 403, 405, 459, 479, 491], "ζ = 1": [57, 71, 71, 79, 82, 92, 110, 121, 141, 151, 155, 180, 190, 198, 199, 207, 212, 222, 246, 260, 274, 303, 322, 336, 342, 349, 349, 361, 375, 385, 391, 396, 403, 463, 468, 490]}, "(0, ζ, 0)": {"ζ = 0": [0, 0, 0, 51, 87, 98, 117, 133, 149, 169, 171, 171, 173, 188, 208, 218, 232, 237, 244, 258, 269, 290, 308, 327, 347, 350, 355, 359, 370, 384, 385, 393, 414, 462, 485, 498], "ζ = 1/2*": [41, 51, 73, 86, 96, 113, 117, 129, 130, 162, 163, 178, 181, 186, 195, 209, 230, 230, 232, 241, 253, 278, 299, 311, 332, 332, 349, 360, 363, 372, 385, 415, 463, 464, 488, 512], "ζ = 1": [57, 71, 71, 79, 82, 92, 110, 121, 141, 151, 155, 180, 190, 198, 199, 207, 212, 222, 246, 260, 274, 303, 322, 336, 342, 349, 349, 361, 375, 385, 391, 396, 403, 463, 468, 490]}, "(0, 0, ζ)": {"ζ = 0": [0, 0, 0, 51, 87, 98, 117, 133, 149, 169, 171, 171, 173, 188, 208, 218, 232, 237, 244, 258, 269, 290, 308, 327, 347, 350, 355, 359, 370, 384, 385, 393, 414, 462, 485, 498], "ζ = 1/8*": [-12, 13, 41, 56, 78, 110, 125, 138, 153, 159, 161, 174, 180, 199, 207, 219, 227, 235, 246, 257, 262, 289, 312, 326, 346, 350, 351, 357, 374, 382, 387, 392, 414, 462, 484, 499], "ζ = 1/4*": [13, 28, 67, 72, 81, 95, 146, 146, 152, 157, 166, 182, 187, 206, 213, 214, 223, 231, 246, 251, 257, 286, 319, 323, 333, 344, 356, 362, 377, 380, 388, 389, 415, 462, 483, 501], "ζ = 1/2": [50, 56, 56, 63, 88, 126, 131, 145, 154, 160, 193, 197, 199, 201, 202, 212, 225, 228, 257, 257, 262, 279, 290, 318, 327, 342, 365, 367, 377, 378, 379, 391, 415, 462, 480, 503]}}, "density_of_states": {"bin_width_cm-1": 40, "percent_of_modes": [1, 6, 9, 12, 12, 10, 12, 6, 10, 10, 4, 6, 5], "percent_imaginary": 0.5}, "mean_frequency_cm-1": null, "zero_point_energy_meV_per_atom": null, "vibrational_entropy_J_per_K_mol_atoms": null, "isochoric_heat_capacity_J_per_K_mol_atoms": null}, "ground_state": {"method": "r²SCAN+U", "program": "our DFT code", "energy_above_hull_meV_per_atom": 45, "magnetic_order": "ferrimagnetic"}, "notes_on_the_results": {"notes": ["There are imaginary modes at 1 of the 6 wavevectors that were calculated. The lowest calculated mode is 60i cm⁻¹ at q = (1/2, 1/2, 0). It has 71% of its kinetic energy on F and 29% on Ni, and moves the atoms mostly along c. F moves furthest. So the crystal, as calculated, would distort at 0 K, unless zero-point motion prevents it. Heat can make such a structure stable, which harmonic phonons can't show.", "The sums over the modes don't count as values, since they need every mode to be real. With every imaginary mode, which is 0.5% of all, taken as a real one of the same size, the sums over the zone give a mean frequency of 253 cm⁻¹, a zero-point energy of 47.0 meV per atom, and at 298 K an entropy of 25.6 and a heat capacity of 21.6 J/(K·mol of atoms).", "It's calculated as a metal, without LO–TO splitting, so if the real crystal has a gap, the top of each band of modes may be too low.", "The remaining notes are on the crystal's structure and ground state.", "The ground state's Fermi level lies about 0.3 eV below a gap of about 0.4 eV, with 1 hole between them for every 12 atoms.", "The crystal comes out as a metal with its U, which suits insulators: a U favours moments, and an order of charges or orbitals that would open a gap can be missed."]}, "run_times": {"this_property": ["Our DFT code, r²SCAN+U single point, 70 runs (spin-polarised): from 17 s (12 atoms, 512 k-points) to 4.7 min (24 atoms, 600 k-points) on 16 vCPUs (AMD EPYC), summing to 2.3 h.", "phonopy, phonon spectrum and thermal properties from given force constants (12 atoms): 2 s on 4 vCPUs (AMD EPYC).", "phonopy, phonon density of states from given force constants (12 atoms): 2 s on 4 vCPUs (AMD EPYC).", "phonopy, phonon dispersion from given force constants (12 atoms): 1 s on 4 vCPUs (AMD EPYC).", "Together these used 37 vCPU-hours."]}}